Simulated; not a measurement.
{"material": "amorphous SiO₂/largely crystalline HfO₂ with an oxide layer of 75% Ta and 25% Mo", "family": "dipole layers between amorphous silica and largely crystalline hafnia", "design": {"dopant": "Mo", "codopant": "Ta", "share": 75}, "added_cations_1e14_per_cm2": {"Mo": 1.81, "Ta": 5.44}, "method": "Learned potentials made this structure. NEP89 quenched the two films, and PET-MAD relaxed them, and then, with every mass set to 25 u, melted the middle of the stack at 5000 K, held it at 3200 K for 4.5 ps, cooled it to 1400 K in 9 ps and then to 100 K, and relaxed it. r²SCAN at 500 eV (PAW, Γ point, dipole correction) then relaxed it for up to 12 steps, towards 0.12 eV/Å. Atoms tagged 0 stayed where the potentials put them, and those tagged 2 moved as one body. The undoped stacks' and crystalline oxides' values were calculated beforehand in the DFT code, with the same PAW files. A threshold shift is the vacuum step of a blank, which is the same stack with a layer of HfO₂, less this stack's.", "check_against_measurements": "This method missed its check: for six elements, differences between mean shifts were 0.32 V off, where 0.25 was allowed and predicting no change gives 0.44. That supports a large change's direction, and not its size. The other quantities are unchecked. No measured shift was compared for Mo.", "limits": "There is no silicon channel, gate metal or fixed charge, and the layer was put at the interface by hand. The potentials have no explicit long-range electrostatics. PET-MAD's energies favour large dipoles more than r²SCAN's do, so it probably exaggerates differences between layers. The slab's free faces can set its gap. The melt's height is fixed by an assumed volume for each oxide, which the added thickness mostly repeats.", "note": "This is one small glass. Its step scatters from glass to glass by 0.6 to 1.2 V, depending on the layer, so only the mean of many is a prediction. A state's shares are as the DFT code divides it among the atoms, and another division would give other shares.", "zero_of_the_shifts": "The blank only adds HfO₂ to HfO₂, which should shift nothing, yet its vacuum step lies 0.26 ± 0.05 V from that of the stack with no layer, for an unknown cause. So the zero of these shifts is unsure by about that much, and those from the blank were mostly more negative than the measured ones.", "threshold_shift_of_all_cells_V": {"mean": -0.332, "standard_error": 0.071, "cells": 123, "mean_from_the_stack_with_no_layer": -0.061}, "r2SCAN": {"vacuum_step_hafnia_less_silica_eV": -1.291, "slab_gap_eV": 2.429, "highest_filled_state_shares": {"O": 0.95, "Si": 0.0, "Hf": 0.05, "Ta": 0.0, "Mo": 0.0}, "lowest_empty_state_shares": {"O": 0.38, "Si": 0.01, "Hf": 0.0, "Ta": 0.05, "Mo": 0.56}, "threshold_shift_V": -0.234, "largest_force_left_eV_per_angstrom": 0.115, "dopants": {"Mo": {"effective_coordination_number": 4.17, "oxygen_bond_angstrom": 1.785, "share_of_its_oxygens_on_Si": 0.11, "share_of_its_oxygens_on_Hf": 0.22}, "Ta": {"effective_coordination_number": 5.06, "oxygen_bond_angstrom": 1.938, "share_of_its_oxygens_on_Si": 0.22, "share_of_its_oxygens_on_Hf": 0.44}}, "Si_O_Si_bridges": 44, "oxygens_on_one_Si": 8, "O_O_bonds": 0}, "structure_from_the_learned_potentials": {"cell_angstrom": [10.5, 10.5, 30.0], "elements": "O Si Si O O O Si O O O O Si O Si Si O Si Si O O O Si Si O O O O O O O O O Si O O O Si Si O O O Si O O O O Si O Si O Si O O O O Si O O Si Si O O Si Si O O Si O Si O O O Hf O O Hf O O Hf O O O Hf Hf Hf O O Hf O O Hf O O Hf O O O Hf O O O O O O Hf Hf O O O O O O O O O O O Hf Hf O O O O O O Hf Hf O O Hf O O Hf Hf Hf O O O O Hf O Hf Hf Hf O O O Ta O Ta O O O O O O O O O Ta O O Ta O O Ta O O Mo Ta Mo O O", "tags": "11011110011110101111101110110111100101000000001100000110011111001001000012212211222112212211122211111112211121121222122111212212221122222111122111111111111111111111111111111", "positions_angstrom": [[1.4, 2.488, 9.667], [1.836, 8.157, 9.355], [0.545, 3.571, 8.815], [0.431, 1.191, 11.785], [0.088, 4.693, 9.869], [9.082, 2.14, 10.052], [5.938, 1.025, 12.035], [4.433, 6.752, 5.228], [5.133, 9.379, 5.724], [10.486, 9.057, 12.616], [4.863, 5.506, 9.462], [9.51, 5.471, 10.774], [9.196, 0.586, 13.586], [8.955, 9.348, 6.864], [6.2, 8.617, 11.623], [5.259, 4.156, 5.284], [0.483, 7.773, 11.785], [7.333, 7.06, 13.868], [2.047, 7.51, 12.203], [5.168, 0.813, 10.582], [8.725, 4.285, 11.566], [8.358, 6.497, 8.118], [3.197, 8.607, 11.811], [7.092, 2.152, 11.847], [1.451, 3.775, 12.05], [4.256, 7.725, 7.665], [8.717, 6.414, 9.701], [10.122, 6.424, 11.931], [6.817, 6.023, 8.042], [6.502, 10.033, 12.375], [7.882, 8.291, 14.798], [7.23, 7.541, 12.284], [5.936, 10.484, 9.403], [9.848, 2.943, 7.84], [9.446, 10.3, 8.078], [4.696, 8.044, 11.896], [4.066, 5.213, 5.662], [1.488, 2.281, 11.28], [5.896, 3.523, 7.694], [5.955, 1.586, 5.769], [10.474, 4.151, 5.551], [6.244, 3.152, 6.148], [1.408, 8.662, 7.901], [2.59, 8.597, 5.661], [10.284, 9.016, 5.939], [8.441, 7.936, 7.438], [7.946, 3.068, 10.819], [9.124, 10.206, 10.818], [6.064, 0.06, 6.382], [7.864, 3.404, 5.962], [1.165, 8.214, 6.368], [2.559, 4.74, 5.214], [1.379, 4.453, 7.717], [7.337, 0.713, 9.196], [2.875, 1.731, 11.851], [1.242, 4.994, 6.166], [0.971, 6.608, 6.197], [2.517, 6.678, 9.251], [9.877, 0.031, 12.244], [8.888, 0.575, 9.464], [6.214, 8.966, 10.003], [6.958, 3.925, 9.87], [9.262, 3.897, 6.626], [3.867, 6.323, 8.455], [2.849, 9.077, 10.267], [5.434, 0.229, 7.882], [4.122, 8.143, 6.067], [0.464, 8.077, 10.189], [6.134, 4.733, 8.755], [9.126, 5.378, 7.268], [7.634, 10.082, 6.225], [3.843, 5.244, 7.261], [3.738, 2.314, 19.184], [5.568, 7.661, 22.969], [5.567, 10.384, 22.776], [0.324, 2.094, 18.934], [9.067, 7.66, 22.968], [7.319, 5.174, 24.73], [0.113, 7.232, 19.299], [3.813, 0.949, 21.122], [9.07, 10.384, 22.776], [0.317, 2.734, 24.78], [9.067, 3.881, 24.357], [8.945, 4.951, 20.738], [7.437, 2.297, 19.592], [3.816, 5.175, 24.731], [9.066, 2.41, 22.968], [3.971, 7.407, 19.23], [3.817, 7.983, 24.783], [7.317, 2.733, 24.786], [9.122, 10.141, 20.558], [0.445, 8.986, 20.299], [8.225, 4.533, 16.857], [9.069, 9.13, 24.359], [0.318, 7.983, 24.782], [0.318, 10.425, 24.733], [3.956, 6.331, 17.277], [9.623, 4.929, 15.466], [8.958, 8.645, 18.69], [1.948, 6.525, 18.777], [7.336, 6.316, 21.124], [7.421, 9.061, 20.834], [2.13, 0.993, 19.095], [0.316, 5.175, 24.731], [2.068, 3.88, 24.357], [7.302, 7.579, 19.446], [9.935, 7.161, 16.441], [5.562, 1.198, 19.193], [7.317, 10.423, 24.733], [3.552, 8.979, 20.519], [2.648, 2.914, 14.241], [9.069, 5.134, 22.773], [3.258, 9.036, 17.827], [2.068, 10.383, 22.776], [5.568, 5.135, 22.774], [5.568, 2.41, 22.97], [7.303, 1.006, 21.137], [5.568, 3.881, 24.358], [7.317, 6.546, 23.257], [0.067, 6.286, 21.031], [9.734, 3.011, 14.896], [8.901, 6.124, 19.109], [2.068, 2.409, 22.968], [0.268, 1.022, 21.011], [3.818, 2.734, 24.783], [3.817, 1.294, 23.259], [5.533, 4.895, 20.724], [7.318, 7.982, 24.784], [2.067, 5.134, 22.774], [2.068, 9.13, 24.358], [7.254, 3.727, 21.032], [4.104, 6.406, 20.987], [0.317, 6.545, 23.256], [5.568, 9.131, 24.359], [0.316, 1.295, 23.258], [2.067, 7.661, 22.966], [3.817, 10.424, 24.734], [7.201, 7.129, 17.288], [1.677, 3.607, 19.04], [2.076, 10.286, 20.712], [6.342, 3.753, 18.619], [7.317, 1.295, 23.259], [3.817, 6.546, 23.256], [5.503, 10.192, 20.611], [9.357, 10.126, 16.17], [5.795, 6.83, 14.347], [0.216, 1.74, 17.031], [10.162, 1.191, 15.243], [0.607, 4.76, 16.913], [2.307, 4.859, 17.61], [8.905, 0.921, 19.06], [1.283, 0.773, 14.463], [3.673, 3.491, 17.595], [2.746, 4.996, 15.6], [5.764, 6.131, 19.069], [5.605, 8.686, 19.186], [3.594, 5.528, 13.411], [8.296, 5.822, 14.228], [4.982, 1.402, 13.284], [4.283, 6.145, 15.302], [3.654, 0.453, 15.529], [0.723, 5.38, 14.143], [6.616, 5.195, 17.38], [9.325, 3.352, 19.589], [4.139, 3.588, 20.55], [3.123, 1.034, 13.632], [3.086, 9.806, 12.892], [5.592, 4.823, 15.894], [4.041, 9.371, 16.276], [8.644, 8.413, 16.514], [2.145, 4.502, 13.626], [5.722, 9.323, 16.482], [3.544, 7.984, 15.206]]}, "structure_after_r2SCAN": {"cell_angstrom": [10.5, 10.5, 30.0], "elements": "O Si Si O O O Si O O O O Si O Si Si O Si Si O O O Si Si O O O O O O O O O Si O O O Si Si O O O Si O O O O Si O Si O Si O O O O Si O O Si Si O O Si Si O O Si O Si O O O Hf O O Hf O O Hf O O O Hf Hf Hf O O Hf O O Hf O O Hf O O O Hf O O O O O O Hf Hf O O O O O O O O O O O Hf Hf O O O O O O Hf Hf O O Hf O O Hf Hf Hf O O O O Hf O Hf Hf Hf O O O Ta O Ta O O O O O O O O O Ta O O Ta O O Ta O O Mo Ta Mo O O", "tags": "11011110011110101111101110110111100101000000001100000110011111001001000012212211222112212211122211111112211121121222122111212212221122222111122111111111111111111111111111111", "positions_angstrom": [[1.43, 2.469, 9.612], [1.854, 8.158, 9.342], [0.545, 3.571, 8.815], [0.466, 1.161, 11.714], [0.11, 4.686, 9.877], [9.117, 2.143, 10.042], [5.989, 0.996, 12.016], [4.433, 6.752, 5.228], [5.133, 9.379, 5.724], [10.53, 9.055, 12.586], [4.864, 5.504, 9.462], [9.526, 5.471, 10.766], [9.21, 0.573, 13.504], [8.955, 9.348, 6.864], [6.253, 8.589, 11.541], [5.259, 4.156, 5.284], [0.526, 7.768, 11.764], [7.42, 7.004, 13.719], [2.094, 7.505, 12.163], [5.204, 0.797, 10.574], [8.741, 4.285, 11.554], [8.358, 6.497, 8.118], [3.26, 8.58, 11.757], [7.138, 2.123, 11.819], [1.549, 3.73, 11.957], [4.256, 7.725, 7.665], [8.737, 6.413, 9.694], [10.16, 6.423, 11.911], [6.817, 6.023, 8.042], [6.527, 9.988, 12.341], [7.98, 8.243, 14.624], [7.303, 7.5, 12.144], [5.97, 10.5, 9.38], [9.848, 2.943, 7.84], [9.446, 10.3, 8.078], [4.753, 7.995, 11.784], [4.066, 5.213, 5.662], [1.543, 2.23, 11.214], [5.896, 3.523, 7.694], [5.955, 1.586, 5.769], [10.474, 4.151, 5.551], [6.244, 3.152, 6.148], [1.408, 8.662, 7.901], [2.59, 8.597, 5.661], [10.284, 9.016, 5.939], [8.441, 7.936, 7.438], [7.972, 3.065, 10.801], [9.114, 10.193, 10.782], [6.064, 0.06, 6.382], [7.864, 3.404, 5.962], [1.165, 8.214, 6.368], [2.559, 4.74, 5.214], [1.379, 4.453, 7.717], [7.348, 0.771, 9.16], [2.913, 1.642, 11.785], [1.242, 4.994, 6.166], [0.971, 6.608, 6.197], [2.518, 6.671, 9.249], [9.908, 0.012, 12.178], [8.893, 0.587, 9.444], [6.287, 8.981, 9.936], [6.98, 3.924, 9.857], [9.262, 3.897, 6.626], [3.867, 6.323, 8.455], [2.884, 9.078, 10.23], [5.434, 0.229, 7.882], [4.122, 8.143, 6.067], [0.487, 8.092, 10.179], [6.134, 4.733, 8.755], [9.126, 5.378, 7.268], [7.634, 10.082, 6.225], [3.843, 5.244, 7.261], [3.833, 2.212, 18.982], [5.632, 7.553, 22.778], [5.631, 10.276, 22.584], [0.4, 2.013, 18.801], [9.132, 7.552, 22.776], [7.384, 5.066, 24.539], [0.18, 7.138, 19.097], [3.885, 0.851, 20.931], [9.134, 10.276, 22.585], [0.381, 2.626, 24.589], [9.132, 3.773, 24.166], [9.008, 4.866, 20.549], [7.502, 2.205, 19.395], [3.881, 5.067, 24.539], [9.13, 2.302, 22.776], [4.053, 7.309, 19.064], [3.881, 7.875, 24.591], [7.381, 2.625, 24.594], [9.19, 10.042, 20.362], [0.522, 8.898, 20.082], [8.269, 4.436, 16.714], [9.133, 9.022, 24.168], [0.382, 7.875, 24.591], [0.383, 10.317, 24.542], [4.08, 6.265, 17.107], [9.668, 4.857, 15.334], [9.012, 8.566, 18.528], [2.037, 6.46, 18.585], [7.399, 6.213, 20.943], [7.502, 8.958, 20.666], [2.213, 0.917, 18.917], [0.381, 5.067, 24.539], [2.132, 3.772, 24.166], [7.373, 7.483, 19.28], [9.994, 7.104, 16.294], [5.63, 1.087, 19.0], [7.382, 10.315, 24.542], [3.618, 8.881, 20.33], [2.705, 2.872, 14.157], [9.134, 5.026, 22.582], [3.418, 8.969, 17.654], [2.133, 10.275, 22.584], [5.632, 5.027, 22.583], [5.632, 2.302, 22.779], [7.363, 0.91, 20.936], [5.632, 3.773, 24.166], [7.381, 6.438, 23.066], [0.139, 6.199, 20.823], [9.805, 2.951, 14.786], [8.964, 6.035, 18.92], [2.132, 2.301, 22.776], [0.338, 0.923, 20.822], [3.882, 2.626, 24.592], [3.882, 1.186, 23.067], [5.598, 4.786, 20.544], [7.382, 7.874, 24.593], [2.131, 5.026, 22.583], [2.132, 9.022, 24.167], [7.32, 3.629, 20.829], [4.173, 6.298, 20.8], [0.381, 6.437, 23.065], [5.633, 9.023, 24.168], [0.38, 1.187, 23.066], [2.132, 7.553, 22.775], [3.882, 10.316, 24.542], [7.265, 7.033, 17.106], [1.729, 3.55, 18.884], [2.151, 10.19, 20.523], [6.37, 3.636, 18.42], [7.381, 1.187, 23.068], [3.881, 6.438, 23.065], [5.575, 10.099, 20.432], [9.418, 10.057, 16.05], [5.892, 6.773, 14.201], [0.289, 1.671, 16.904], [10.217, 1.126, 15.135], [0.638, 4.709, 16.788], [2.353, 4.779, 17.457], [8.976, 0.836, 18.879], [1.349, 0.712, 14.378], [3.718, 3.414, 17.412], [2.79, 4.98, 15.465], [5.848, 6.027, 18.898], [5.683, 8.584, 19.032], [3.678, 5.484, 13.273], [8.361, 5.759, 14.091], [5.043, 1.406, 13.258], [4.372, 6.086, 15.132], [3.754, 0.432, 15.468], [0.771, 5.304, 14.025], [6.646, 5.095, 17.199], [9.398, 3.266, 19.424], [4.21, 3.479, 20.358], [3.189, 1.002, 13.585], [3.206, 9.768, 12.846], [5.646, 4.721, 15.689], [4.231, 9.338, 16.134], [8.688, 8.343, 16.362], [2.221, 4.466, 13.527], [5.919, 9.342, 16.359], [3.732, 7.964, 15.05]]}, "run_times": ["melt and quench of 2 cells with the learned potential PET-MAD, 64 runs (173 atoms): 2,261 to 5,002 s each on 4 vCPUs (AMD EPYC, Intel Xeon).", "r²SCAN relaxation, 128 runs (173 atoms): 143 to 1,154 s each on 16 vCPUs (AMD EPYC, Intel Xeon).", "HSE06 single point, 4 runs (173 atoms): 465 to 1,065 s each on 16 vCPUs (AMD EPYC, Intel Xeon)."]}